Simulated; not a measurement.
{"formula": "MnSnTeO6", "space_group": "P321", "property": "lattice thermal conductivity", "of": {"temperature_K": 300}, "method": {"name": "the phonons' Boltzmann equation with three-phonon, four-phonon and isotope scattering but none by spins, and wave-like tunnelling between branches, on forces from r²SCAN+U", "program": "The DFT code, phono3py 4.13 and FourPhonon 1.3, with our own scripts for the force constants", "known_error": "Our test against measurement left out runs that failed such a check."}, "notes": ["The crystal is taken as perfectly ordered, and any mixing of its elements on one kind of site, as in a solid solution, would usually lower the conductivity, and greatly if their masses differ widely.", "An element's sites are numbered in the order in which the structure lists them.", "Wavevectors q are in the reciprocal axes of the conventional cell.", "The values leave out spin–orbit coupling.", "The remaining notes are on the crystal's structure and ground state.", "In our tests on oxides of divalent Mn or Ni, the gap in r²SCAN with a U was mostly too narrow, by up to 1.8 eV.", "r²SCAN+U can choose the wrong magnetic order, or give one to a crystal that really has none."], "caution": "Some of these results are doubtful; see the notes after them.", "values": {"conductivity_W_per_m_K": null}, "structure": {"cell": {"a": 8.827, "c": 4.809}, "sites": [["Mn", "3e", 0.3722, 0, 0], ["Sn", "3f", 0.7006, 0, 0.5], ["Te", "1a", 0, 0, 0], ["Te", "2d", "1/3", "2/3", 0.4913], ["O", "6g", 0.0951, 0.2073, 0.2249], ["O", "6g", 0.1254, 0.5908, 0.2712], ["O", "6g", 0.2243, 0.4548, 0.7144]], "relaxed_in": "r²SCAN+U (U = 1.7 eV on Mn)", "starting_structure": "a calculated one from the Open Quantum Materials Database"}, "ground_state": {"method": "r²SCAN+U", "program": "dft", "energy_above_hull_meV_per_atom": 0, "magnetic_order": "ferrimagnetic", "kind_of_order_is_decided_in_this_method": false}, "notes_on_the_results": {"notes": ["The conductivity isn't settled, since the mesh of phonons is too coarse for it.", "The solution itself came to 7.64 W/(m K), as a mean over directions. That and the figures below may be far off, and count as no values. The force constants were fitted to the forces in 52 randomly displaced supercells, with Born charges found by perturbation theory with PBEsol+U, on the crystal as relaxed in that, with a U of 3.9 eV on Mn.", "By direction, the solution came to 7.96 W/(m K) in the plane of a and b, and 7.00 along c. These values by direction aren't settled, since the mesh of phonons is too coarse for them.", "The forces are those of the ferrimagnetic state that was calculated, at 0 K. Its spins then have less symmetry than the crystal, so the fit averages the force constants over their domains, and misses the harmonic forces by 0.3%. Heat that the spins carry is left out, and so is their scattering of phonons. That scattering would lower the lattice's part, above all where the spins are disordered. In our test at 300 K, MnF₂, MnO and MnTe, and NiO and Fe₂O₃ with a U, came out at 0.7 to 1.4 times their measured conductivities, but Cr₂O₃ at 3.4 times.", "The heat capacity is 2.55 MJ/(m³ K). In displacements as large as classical thermal motion's, the cubic forces are 13% of the harmonic ones. The strongest bonds set that figure, which says little of a loosely held atom. Over all the modes, most of which carry little heat, the phonons' widths are on average 1.1% of their frequencies. Four-phonon collisions make 3% of the scattering of those that carry the heat.", "Half of the heat is carried by phonons below 57 cm⁻¹, and nine tenths below 116, in a spectrum that reaches 773. Half is carried by free paths of over 77 nm, in modes that hold 0.49% of the heat capacity. Half is carried by phonons that are faster than 3.0 km/s, and half by those that live longer than 21 ps. These medians follow whichever modes still carry the heat, so more scattering can raise them.", "By frequency, 27% of the heat is carried below 40 cm⁻¹, and from there, in steps of 20 cm⁻¹, the shares are 31, 17, 10, 7, 2, 1, 1 and 1%, with 4% above 200. By branch, counted from the lowest at each wavevector, the first 6 carry 26, 27, 28, 3, 2 and 2%, and the other 75 together 12%.", "These are the 8 modes with the largest shares of the heat on this mesh of 225 wavevectors, each with its number of equivalent wavevectors, its frequency, speed and lifetime, and their joint share: branch 3 at q = (1/5, 0, 0), ×6, 57 cm⁻¹, 6.3 km/s, 36 ps, 12.2%; branch 2 at q = (1/5, 0, 0), ×6, 30 cm⁻¹, 3.4 km/s, 62 ps, 6.2%; branch 1 at q = (0, 1/5, 1/9), ×6, 36 cm⁻¹, 3.0 km/s, 86 ps, 5.6%; branch 2 at q = (0, 1/5, 1/9), ×6, 39 cm⁻¹, 3.2 km/s, 75 ps, 5.6%; branch 3 at q = (1/5, 0, 1/9), ×6, 70 cm⁻¹, 5.5 km/s, 21 ps, 4.7%; branch 3 at q = (0, 0, 1/9), ×2, 42 cm⁻¹, 5.3 km/s, 52 ps, 4.0%; branch 1 at q = (1/5, 0, 1/9), ×6, 35 cm⁻¹, 3.0 km/s, 47 ps, 3.0%; branch 1 at q = (1/5, 0, 0), ×6, 28 cm⁻¹, 3.2 km/s, 33 ps, 3.0%. The modes nearest Γ also stand for the longer waves that the mesh misses, so their shares, and those of the lowest frequencies, depend on the mesh.", "It would be 3% higher without four-phonon scattering, 1% higher with one isotope of each element, and the same by relaxation times. Tunnelling between modes gives 4% of it, or 0.34 W/(m K), which is left out of the shares of the heat above. Our own correction for the longest sound waves, which phono3py's mesh samples poorly, gives 19% of the conductivity. In grains of 100 nm, whose walls scatter every phonon, it is 4.14 W/(m K), or 54% as much. That includes 0.34 W/(m K) of tunnelling, which was calculated again with the walls' scattering added to the modes' widths. Of the heat in those grains, tunnelling aside, half is carried below 70 cm⁻¹ and nine tenths below 177, and the lowest three branches carry 66%. Tunnelling isn't calculated again for the mean values without four-phonon scattering and with one isotope of each element, but is held at 0.34 W/(m K).", "By the fitted force constants, the lowest optical mode at Γ is 111 cm⁻¹, moving the atoms mostly perpendicular to c, with 53% of its kinetic energy on Sn, 30% on Te (22% on Te2) and 14% on O; and the lowest mode of the waves that double the cell, at M, is 64 cm⁻¹, moving the atoms mostly along c, with 38% of its kinetic energy on Sn, 30% on Te (22% on Te1) and 24% on O (13% on O1). A mode can be low because its atoms are heavy, so these shares needn't show which atom is held most loosely.", "A separate calculation of its harmonic spectrum, by frozen waves, found no imaginary mode at its own wavevectors.", "The remaining notes are on the crystal's structure and ground state.", "The magnetic order is undecided, since the lowest states are too close to rank with confidence.", "The gap depends on the order: in r²SCAN+U and on the same k-points, another state, with opposed spins and no net moment, has a gap that is 0.23 eV wider."]}, "run_times": {"this_property": ["Drawing of randomly displaced supercells: 3 s on 4 vCPUs (Intel Xeon).", "r²SCAN+U single point, 32 runs (spin-polarised): from 21 s (108 atoms, 4 k-points) to 2.0 min (135 atoms, 2×2×2 k-mesh) on 16 vCPUs, summing to 32 min.", "r²SCAN+U single point, 19 runs (spin-polarised): from 59 s (108 atoms, 4 k-points) to 5.0 min (81 atoms, 18 k-points) on 4 vCPUs, summing to 42 min.", "r²SCAN+U single point, 5 runs (spin-polarised): from 4 s (135 atoms, 4 k-points) to 5 s (135 atoms, 9 k-points) on one H100 GPU, summing to 22 s.", "PBEsol+U single point, 2 runs (27 atoms, spin-polarised): 29 s (36 k-points) and 82 s (144 k-points) on 4 vCPUs (Intel Xeon 6975P-C).", "PBEsol+U relaxation (27 atoms, 72 k-points, spin-polarised, 5 steps): 5 s on one H100 GPU.", "PBEsol+U single point with band energies (27 atoms, 144 k-points, bands at 110 k-points, spin-polarised): 60 s on 16 vCPUs (AMD EPYC).", "PBEsol+U single point with band energies (27 atoms, 144 k-points, bands at 5 k-points, spin-polarised): 85 s on 4 vCPUs (Intel Xeon 6975P-C).", "PBEsol+U DFPT permittivity and Born charges with their ground state (27 atoms, 84 k-points, further k-points of its own for the field's response, spin-polarised): 3.6 min on 16 vCPUs (AMD EPYC).", "phono3py and FourPhonon, phonon Boltzmann transport with three-phonon scattering and randomly sampled four-phonon processes, after a fit of force constants to given forces (27 atoms, 225 three-phonon q-points): 4.9 min on 16 vCPUs (Intel Xeon).", "Together these used 14 vCPU-hours and 27 s of an H100."]}}